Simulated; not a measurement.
{"formula": "Ca5InSn4", "space_group": "P4/mmm", "property": "plasma frequency and Fermi velocity", "method": {"name": "r²SCAN", "program": "The DFT code and BoltzTraP2 26.3.1", "known_error": "In our tests on 28 metals, its plasma frequencies missed the measured ones by 13% in the median and were mostly too high, most of all in the magnets Fe and FeSn, at 1.7 and 2.6 times the measured."}, "notes": ["BoltzTraP2 interpolated the bands from 210 irreducible k-points. The sums over the Fermi surface are at 300 K, without spin–orbit coupling. The plasma frequency is Drude's, unscreened. All electrons are taken to have one mean free path λ, which isn't calculated. Correlations that make electrons heavier are left out."], "values": {"plasma_frequency_eV": 5.29, "rms_fermi_velocity_1e5_m_per_s": 9.41, "resistivity_times_mean_free_path_1e-16_ohm_m2": 18.2, "lowest_plasma_frequency_eV": 1.99, "highest_plasma_frequency_eV": 6.32, "resistivity_times_mean_free_path_along_best_axis_1e-16_ohm_m2": 13.1, "resistivity_times_mean_free_path_along_worst_axis_1e-16_ohm_m2": 81.4}, "structure": {"cell": {"a": 3.473, "c": 22.93}, "sites": [["Ca", "1a", 0, 0, 0], ["Ca", "2g", 0, 0, 0.1996], ["Ca", "2g", 0, 0, 0.3973], ["In", "1d", 0.5, 0.5, 0.5], ["Sn", "2h", 0.5, 0.5, 0.0995], ["Sn", "2h", 0.5, 0.5, 0.2985]], "relaxed_in": "r²SCAN", "starting_structure": "a calculated one from the Alexandria database"}, "ground_state": {"method": "r²SCAN", "program": "dft", "energy_above_hull_meV_per_atom": 74, "magnetic_order": "none"}, "notes_on_the_results": {"notes": ["The plasma frequency is 6.32 eV in the ab plane and 1.99 along c, with a root mean square of 5.29. On their own k-mesh, these sums have 0.33 states per eV and atom at the Fermi level.", "The resistivity times λ is 13.1 × 10⁻¹⁶ Ω m² in the ab plane and 81.4 along c, with a harmonic mean of 18.2."]}, "run_times": {"this_property": ["r²SCAN single point with band energies (10 atoms, 162 k-points, bands at 45 k-points): 24 s on 4 vCPUs (AMD EPYC).", "r²SCAN single point with band energies, 4 runs (10 atoms, 162 k-points): from 15 s (bands at 210 k-points) to 29 s (bands at 320 k-points) on 16 vCPUs (AMD EPYC), summing to 85 s.", "BoltzTraP2, band interpolation and Boltzmann transport, 3 runs (10 atoms, 10 bands): from 10 s (210 irreducible k-points) to 14 s (100 irreducible k-points) on 4 vCPUs (AMD EPYC), summing to 36 s.", "Together these used 27 vCPU-minutes."]}}